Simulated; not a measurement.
{"formula": "La4MgIn12", "space_group": "Im-3m", "property": "electric field gradients and quadrupole couplings", "method": {"name": "r²SCAN", "program": "dft", "known_error": "In our tests on 74 crystals, 83 quadrupole couplings of various elements lay typically 10% from the measured ones, and within 25% four times in five, though small ones can be far off."}, "notes": ["The gradients are for atoms at rest. Vzz is the tensor's principal value of largest size. A coupling is the size of eQVzz/h, for the isotope's tabulated quadrupole moment Q (Stone, IAEA, INDC(NDS)-0833, 2021). A site's number counts its element's sites in the structure's order.", "Spin–orbit coupling is left out, which can move the gradients at and beside In. In our tests it moved some heavy elements' by next to nothing, and Bi's in Bi₂Se₃ by over half."], "caution": "Some of these results are doubtful; see the notes after them.", "structure": {"cell": {"a": 9.714}, "sites": [["La", "8c", 0.25, 0.25, 0.25], ["Mg", "2a", 0, 0, 0], ["In", "12d", 0.25, 0, 0.5], ["In", "12e", 0.3011, 0, 0]], "relaxed_in": "r²SCAN", "starting_structure": "a calculated one from the Alexandria database"}, "values": {"sites": {"La": {"Vzz_1e21_V_per_m2": 4.79, "asymmetry": 0.0, "isotope": "139La", "quadrupole_coupling_size_MHz": 23.8, "highest_NQR_line_MHz": 5.11}, "Mg": {"Vzz_1e21_V_per_m2": 0.0}, "In1": {"Vzz_1e21_V_per_m2": 8.35, "asymmetry": 0.0, "Vzz_axis": "along ⟨100⟩", "isotope": "115In", "quadrupole_coupling_size_MHz": 156, "highest_NQR_line_MHz": 26.0}, "In2": {"Vzz_1e21_V_per_m2": 5.83, "asymmetry": 0.0, "Vzz_axis": "along ⟨100⟩ (towards a neighbouring Mg)", "isotope": "115In", "quadrupole_coupling_size_MHz": 109, "highest_NQR_line_MHz": 18.1}}}, "ground_state": {"method": "r²SCAN", "program": "dft", "energy_above_hull_meV_per_atom": 11, "magnetic_order": "none"}, "notes_on_the_results": {"notes": ["At In2, a coarser mesh of k-points changes the gradient by 13%.", "By Löwdin's projections, In1's p orbital along the axis of Vzz holds 0.58 electrons, and the two across it 0.70 each on average; In2's p orbital along the axis of Vzz holds 0.71 electrons, and the two across it 0.72 each on average. These counts move charge from anions to cations, so they compare only between sites with like neighbours, and to about 0.03 electron. In our tests an imbalance of under 0.2 electron followed the gradient poorly.", "At La, a coarser mesh of k-points may change the gradient by up to a quarter, or by 0.04 × 10²¹ V/m² where it is small."]}, "run_times": {"this_property": ["r²SCAN single point with electric field gradients (17 atoms, 8×8×8 k-mesh): 13 s on 16 vCPUs (AMD EPYC).", "r²SCAN single point with electric field gradients (17 atoms, 6×6×6 k-mesh): 25 s on 4 vCPUs (AMD EPYC).", "r²SCAN single point (17 atoms, 6×6×6 k-mesh): 37 s on 4 vCPUs (AMD EPYC).", "Together these used 7.6 vCPU-minutes."]}}